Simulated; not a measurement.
{"series": "Knocking Si, kicked with any ligands of its own, off bare β-Si₃N₄(10-10), along the normal, after a modification (2 N replaced by 3 O)", "what_changes": "the coverage, and with it the site", "about": "These values are gathered from the members' own records, and the series may have further members that aren't given here. A pair of members is compared in the methods that have both. The methods disagree on it if two put it in opposite orders, each by more than any stated margin, and it's otherwise too close to tell if one is within that margin. Signs are counted likewise. A percentage is null where the mean size is within the margin. Agreement between methods doesn't show that they're right.", "quantities": [{"quantity": "the least kick that takes it off, in eV", "methods_and_checks": ["Molecular dynamics in r²SCAN in VASP, on few k-points, with each threshold found to within 3%. Where surfaces are compared, each has one site, chosen for its few bonds to the host, and beside a foreign atom if any is. It needn't be the easiest site. A group's atoms all get the same velocity, and the threshold for a recoil of just one of them could be quite different. A sample was searched again in other functionals. Three thresholds in r²SCAN were checked against electron-beam damage. A threshold's largest part is the energy to free an atom, which was checked by 24 elements' cohesive energies, without zero-point or spin–orbit terms. In r²SCAN those are a mean of 0.36 eV (6%) off, and the differences between elements 0.51 eV (25%), of which 94% have the right sign. The three thresholds meet the marks that were set beforehand, and those differences miss theirs, of 20%. Neither check has a surface of this sort, so it's unchecked."], "members": [{"member": "none: Si from atom 78, with 3 bonds to N", "r²SCAN": 14.0, "PBEsol": 14.0, "RPBE": 12.3}, {"member": "1 in the cell, or 0.8 per nm²: Si from atom 67, with 4 bonds to N and O", "r²SCAN": 21.7}, {"member": "4 in the cell, or 3.0 per nm²: Si from atom 83, with 4 bonds to N and O", "note": "It probably has to squeeze past another atom.", "r²SCAN": 21.2}, {"member": "8 in the cell, or 6.0 per nm²: Si from atom 49, with 4 bonds to O", "note": "It probably has to squeeze past another atom.", "r²SCAN": 25.5}]}, {"quantity": "the frozen removal energy, in eV", "methods_and_checks": ["In VASP, on few k-points. The energy to take the kicked atoms far away with every atom frozen, theirs and the slab's, as single points on the r²SCAN structure. The slab and the free atoms are each neutral, and each the lowest that a few starting spins led to. The other methods start from r²SCAN's electronic states, and only rVV10 has long-range dispersion. Nothing relaxes, so it's more than a desorption energy. It can't be measured."], "members": [{"member": "none: Si from atom 78, with 3 bonds to N", "r²SCAN": 13.45, "r²SCAN+rVV10": 13.63, "PBEsol": 13.89, "RPBE": 12.27, "HSE06": 13.97}, {"member": "1 in the cell, or 0.8 per nm²: Si from atom 67, with 4 bonds to N and O", "r²SCAN": 16.85, "r²SCAN+rVV10": 17.03, "PBEsol": 17.04, "RPBE": 15.32, "HSE06": 17.43}, {"member": "4 in the cell, or 3.0 per nm²: Si from atom 83, with 4 bonds to N and O", "r²SCAN": 18.37, "r²SCAN+rVV10": 18.53, "PBEsol": 18.44, "RPBE": 16.7, "HSE06": 18.59}, {"member": "8 in the cell, or 6.0 per nm²: Si from atom 49, with 4 bonds to O", "r²SCAN": 20.69, "r²SCAN+rVV10": 20.86, "PBEsol": 20.71, "RPBE": 18.86, "HSE06": 20.72}], "agreement": {"margin": 0.1, "all methods": {"on_each_member's_sign": {"agree": 4, "disagree": 0}, "on_each_pair's_order": {"agree": 6, "disagree": 0}}, "r²SCAN+rVV10 against r²SCAN": {"on_each_member's_sign": {"agree": 4, "disagree": 0}, "on_each_pair's_order": {"agree": 6, "disagree": 0}, "mean_difference": 0.172, "mean_absolute_difference_as_percent_of_the_mean_size": 1.0, "mean_absolute_difference_in_changes_between_members_as_percent_of_their_mean_size": 0.3}, "PBEsol against r²SCAN": {"on_each_member's_sign": {"agree": 4, "disagree": 0}, "on_each_pair's_order": {"agree": 6, "disagree": 0}, "mean_difference": 0.18, "mean_absolute_difference_as_percent_of_the_mean_size": 1.0, "mean_absolute_difference_in_changes_between_members_as_percent_of_their_mean_size": 5.9}, "RPBE against r²SCAN": {"on_each_member's_sign": {"agree": 4, "disagree": 0}, "on_each_pair's_order": {"agree": 6, "disagree": 0}, "mean_difference": -1.55, "mean_absolute_difference_as_percent_of_the_mean_size": 9.0, "mean_absolute_difference_in_changes_between_members_as_percent_of_their_mean_size": 9.0}, "HSE06 against r²SCAN": {"on_each_member's_sign": {"agree": 4, "disagree": 0}, "on_each_pair's_order": {"agree": 6, "disagree": 0}, "mean_difference": 0.337, "mean_absolute_difference_as_percent_of_the_mean_size": 1.9, "mean_absolute_difference_in_changes_between_members_as_percent_of_their_mean_size": 8.4}}}]}